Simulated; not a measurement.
{"formula": "Y3Ag4Ga4", "space_group": "Immm", "property": "plasma frequency and Fermi velocity", "method": {"name": "r²SCAN", "program": "The DFT code and BoltzTraP2 26.3.1", "known_error": "In our tests on 28 metals, its plasma frequencies missed the measured ones by 13% in the median and were mostly too high, most of all in the magnets Fe and FeSn, at 1.7 and 2.6 times the measured."}, "notes": ["BoltzTraP2 interpolated the bands from 1149 irreducible k-points. The sums over the Fermi surface are at 300 K, without spin–orbit coupling. The plasma frequency is Drude's, unscreened. All electrons are taken to have one mean free path λ, which isn't calculated. Correlations that make electrons heavier are left out."], "values": {"plasma_frequency_eV": 4.13, "rms_fermi_velocity_1e5_m_per_s": 5.58, "resistivity_times_mean_free_path_1e-16_ohm_m2": 17.1, "lowest_plasma_frequency_eV": 2.62, "highest_plasma_frequency_eV": 5.46, "resistivity_times_mean_free_path_along_best_axis_1e-16_ohm_m2": 10.6, "resistivity_times_mean_free_path_along_worst_axis_1e-16_ohm_m2": 43.7}, "structure": {"cell": {"a": 3.573, "b": 4.519, "c": 27.629}, "sites": [["Y", "2a", 0, 0, 0], ["Y", "4j", 0.5, 0, 0.3573], ["Ag", "4i", 0, 0, 0.2603], ["Ag", "4j", 0.5, 0, 0.0929], ["Ga", "4i", 0, 0, 0.4534], ["Ga", "4j", 0.5, 0, 0.1866]], "relaxed_in": "r²SCAN", "starting_structure": "a calculated one from the Alexandria database"}, "ground_state": {"method": "r²SCAN", "program": "dft", "energy_above_hull_meV_per_atom": 44, "magnetic_order": "none"}, "notes_on_the_results": {"notes": ["The plasma frequency is 5.46 eV along a, 3.82 along b and 2.62 along c, with a root mean square of 4.13. On their own k-mesh, these sums have 0.43 states per eV and atom at the Fermi level.", "The resistivity times λ is 10.6 × 10⁻¹⁶ Ω m² along a, 17.3 along b and 43.7 along c, with a harmonic mean of 17.1."]}, "run_times": {"this_property": ["r²SCAN single point with band energies, 7 runs (11 atoms, 240 k-points): from 10 s (bands at 70 k-points) to 32 s (bands at 1,149 k-points) on 16 vCPUs (AMD EPYC), summing to 2.7 min.", "BoltzTraP2, band interpolation and Boltzmann transport, 4 runs (11 atoms, 9 bands): from 5 s (70 irreducible k-points) to 11 s (1,149 irreducible k-points) on 4 vCPUs (AMD EPYC), summing to 27 s.", "Together these used 45 vCPU-minutes."]}}